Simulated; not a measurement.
{"formula": "CeAuAl3", "space_group": "I4mm", "property": "magnetic ground state among collinear orders", "method": {"name": "r²SCAN", "program": "dft", "known_error": "On compounds of Ce, Yb and the actinides in our tests, it told rightly whether a magnet has a net moment or is an antiferromagnet in 29 of 41, and gave moments to 30 of 43 that have no magnetic order."}, "notes": ["The moments are spins alone, and a site's is that within a sphere whose radius is about 0.4 of its atom's shortest bond.", "The values with spin–orbit coupling rest on a further run, with no atom moved and the spins started along c. All the others leave it out.", "r²SCAN leaves the 4f electron of trivalent Ce at the Fermi level, which can make an insulator a metal. A partly filled 4f shell has several states in r²SCAN, and a calculation can end in one that is up to 0.1 eV per atom above the lowest.", "r²SCAN can give a metal moments that are too large, or that the real one lacks, and can choose the wrong order.", "The moment on Ce is the spin alone, without the orbital moment, which opposes the spin and is usually larger."], "caution": "Some of these results are doubtful; see the notes after them.", "values": {"magnetic_order": "antiferromagnetic", "kind_of_order_is_decided_in_this_method": false, "net_moment_μB_per_formula_unit": 0.0, "site_moments_μB": {"Ce": [0.95, -0.95]}, "with_spin_orbit": {"sizes_of_spin_moments_μB": {"Ce": 0.91}}, "without_it_on_the_same_k_points": {"sizes_of_spin_moments_μB": {"Ce": 0.96}}, "list_of_orders": [{"order": "the ground state's order (spins opposed in all of the Ce–Ce pairs at 4.31 Å and half at 6.27 Å)", "energy_meV_per_magnetic_atom": -55}, {"order": "spins opposed in none of the Ce–Ce pairs at 4.31 Å and all at 6.27 Å", "energy_meV_per_magnetic_atom": -8.3}, {"order": "spins opposed in half of the Ce–Ce pairs at 4.31 Å and half at 6.27 Å", "energy_meV_per_magnetic_atom": -2.2}, {"order": "parallel spins", "energy_meV_per_magnetic_atom": 0}]}, "structure": {"cell": {"a": 4.314, "c": 10.947}, "sites": [["Ce", "2a", 0, 0, 0], ["Au", "2a", 0, 0, 0.3615], ["Al", "2a", 0, 0, 0.5886], ["Al", "4b", 0, 0.5, 0.2373]], "relaxed_in": "r²SCAN", "starting_structure": "a calculated one from the Materials Project"}, "measured": ["The measured magnetic order is antiferromagnetic, helical, k = (0, 0, 0.52), at 0.3 K, by neutron diffraction, on a powder (Adroja et al., arXiv:1501.00286, 2015).", "The measured ordered moment of its Ce atoms is 1.05 μB, at 0.3 K, by neutron diffraction, on a powder (Adroja et al., arXiv:1501.00286, 2015). In Ce the orbital moment opposes the spin and is often the larger, so the measured moment can't be compared with a calculated spin, and any nearness of the two is chance.", "A real order can be non-collinear, or repeat over a longer distance than any of the few arrangements that are calculated.", "An ordered moment that is measured by neutrons includes the orbital part, and in an antiferromagnet is lowered by zero-point fluctuations of the spins, while a calculated one is the spin within a sphere."], "ground_state": {"method": "r²SCAN", "program": "dft", "energy_above_hull_meV_per_atom": 0}, "notes_on_the_results": {"notes": ["By their coarse meshes of k-points, the list's energies can be several meV off.", "The magnetic order is undecided, since the lowest states are too close to rank with confidence. One of them has a net moment of 1.0 μB per formula unit, and the values are for another. Spins are opposed in all of the Ce–Ce pairs at 4.31 Å and in none at 6.10 Å. The spins form alternating (110) layers, 3.1 Å apart.", "This is the lowest state found from five collinear starts. The list's distances and energies, per Ce, are from rougher runs with fewer k-points, on the structure relaxed from parallel spins. With the full k-points, and relaxed only where that promised a gain, this state lies 1.6 meV per Ce below parallel spins. Relaxing this order promised next to no gain, so its structure is the one to which the parallel start relaxed. The list leaves out the state without moments, which lies at +211.", "The list's differences are far larger than the final runs', so its states probably have other fillings of the orbitals, and those differences aren't couplings of the spins.", "Spin–orbit coupling takes the ground state's density of states at the Fermi level from 0.28 to 0.77 per eV per atom. So large a change may come from a sharp peak, and is then unreliable."]}}